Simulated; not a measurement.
{"material": "amorphous Ta₇₅P₂₅", "nominal_atomic_percent": {"P": 25.0, "Ta": 75.0}, "how_its_cells_were_made": "The learned potential PET-MAD-S 1.6 cooled 6 melts of about 100 atoms (starting temperature 3100 to 3500 K) at 34 to 38 K/ps, with its pressure corrected to DFT's, to 45% of their starting temperature, and then to 300 K in a few ps. VASP, in r²SCAN at one k-point, without spin, then relaxed each glass's atoms and volume at 0 K. So fast a quench leaves more disorder than a real glass has, and the composition may really crystallise or unmix.", "cell": "Number 4 of 6. One cell's values scatter about the glass's.", "atoms_in_the_cell": {"P": 25, "Ta": 75}, "structure": {"method": "A learned potential's quench, relaxed in r²SCAN by VASP.", "cubic_cell_side_angstrom": 11.921, "positions_angstrom": {"P": [[10.21, 7.13, 2.35], [9.44, 9.05, 5.11], [0.78, 11.59, 9.41], [5.74, 5.44, 8.52], [3.39, 5.36, 1.27], [1.72, 8.09, 2.97], [10.67, 9.01, 11.61], [10.84, 11.41, 2.15], [8.8, 3.87, 4.5], [7.51, 0.15, 5.8], [3.66, 11.47, 6.18], [5.37, 11.44, 11.68], [4.67, 9.12, 8.71], [2.17, 0.66, 2.86], [9.5, 7.78, 8.21], [9.01, 11.15, 9.95], [11.41, 3.65, 2.42], [7.82, 6.22, 6.43], [8.62, 2.83, 9.77], [0.76, 10.09, 5.39], [3.56, 2.52, 9.97], [7.53, 2.48, 1.48], [9.95, 3.16, 7.26], [9.67, 5.05, 11.47], [0.02, 6.19, 5.74]], "Ta": [[11.34, 9.22, 3.45], [7.25, 4.25, 11.66], [6.0, 6.43, 1.41], [0.69, 2.1, 10.5], [8.22, 5.7, 9.32], [8.85, 11.13, 3.86], [0.27, 4.67, 0.28], [1.29, 10.4, 1.5], [11.33, 3.73, 4.94], [8.86, 10.27, 7.37], [8.01, 8.34, 2.85], [1.74, 4.47, 9.39], [9.62, 6.5, 4.67], [6.83, 0.03, 1.93], [2.13, 3.47, 3.05], [2.63, 0.13, 11.11], [6.28, 9.21, 0.81], [6.72, 7.92, 8.02], [7.06, 8.43, 5.41], [8.63, 7.05, 0.39], [8.71, 4.89, 2.15], [3.88, 9.55, 10.93], [9.71, 1.25, 5.83], [11.22, 11.67, 11.48], [6.22, 3.01, 9.28], [7.1, 3.83, 6.59], [5.16, 1.95, 0.04], [0.35, 7.54, 0.95], [9.95, 2.65, 0.16], [3.62, 6.82, 8.52], [10.29, 5.57, 7.39], [4.6, 3.68, 4.86], [5.0, 0.45, 9.4], [11.28, 8.5, 6.58], [0.91, 7.02, 8.16], [9.67, 1.84, 2.91], [3.46, 8.04, 1.21], [6.76, 5.59, 4.08], [5.91, 7.27, 10.61], [8.54, 8.62, 10.24], [4.45, 1.39, 3.28], [0.07, 0.4, 4.24], [11.88, 11.71, 6.97], [11.05, 6.82, 10.25], [4.25, 8.94, 6.19], [4.99, 6.17, 6.1], [2.41, 1.79, 5.42], [1.19, 9.19, 10.7], [2.57, 0.99, 8.18], [0.41, 1.55, 1.38], [1.98, 7.72, 5.43], [10.85, 3.96, 9.53], [5.13, 8.32, 3.46], [7.7, 0.89, 8.23], [5.79, 10.95, 4.29], [2.22, 9.84, 8.15], [3.97, 3.68, 7.68], [2.08, 4.75, 5.87], [7.77, 1.0, 11.27], [8.89, 10.42, 0.82], [5.35, 1.48, 6.43], [11.0, 9.74, 9.08], [6.65, 10.32, 9.88], [7.04, 2.12, 4.1], [2.72, 10.32, 4.0], [0.36, 5.87, 3.28], [2.35, 6.54, 11.1], [0.57, 2.65, 7.33], [2.68, 3.16, 0.3], [4.57, 4.81, 10.87], [5.33, 3.84, 2.09], [5.96, 10.72, 7.21], [10.38, 1.12, 8.98], [4.02, 11.02, 1.7], [3.6, 6.04, 3.61]]}}, "density": {"method": "The volume that VASP's r²SCAN gave after the learned potential's quench.", "known_error": "Against 31 measured amorphous metals it was 3% high on average, and its root-mean-square error in a change was 9%.", "g_per_cm3": 14.1}, "resistivity": {"method": "Calculated by the Kubo–Greenwood formula, in r²SCAN without spin, by our plane-wave PAW DFT code, at 500 eV on a shifted 3×3×3 mesh. The formula's delta function is broadened to a half-width of 0.1 eV at 1/e of its height. The conductivity is averaged over the axes. The structure is VASP's relaxed one, with no thermal motion, so the temperature enters only by the Fermi function. Spin–orbit coupling, localisation beyond the cell, and a real sample's impurities, voids and surfaces are left out.", "known_error": "It narrowly missed our bar on 93 measured amorphous metals with under 40% of Mn, Fe and Co. It was about 10% low on average, and the root-mean-square error of the logarithm was 26% (32% among films), against 53% for one constant. By a split made afterwards, the 71 that are based on transition metals give 21% against 28%, with 83% of clearly different pairs in the right order, where our bar is 85%. All ten that measure over 300 µΩ cm came out at 0.4 to 0.7 of that. Only one of the 93 held nitrogen, and none was a boride or phosphide of an early transition metal.", "cautions": ["Some of these results are doubtful; see the notes after them."], "at_300_k_microohm_cm": 196.0, "at_other_broadenings_microohm_cm": {"0.05 eV": 221.0, "0.2 eV": 186.0, "0.4 eV": 176.0}, "notes_on_the_results": {"cautions": ["In this cell, the program found no broadening at which the conductivity is level at 300 K.", "Among the checked alloys that were calculated at 100 to 200 µΩ cm, one constant did as well as this method (22%), so a small difference from another such alloy may not be real."]}}, "density_of_states": {"method": "Our sums over the same levels, in r²SCAN without spin, by our plane-wave PAW DFT code, each broadened by exp(−x²/s²) with s = 0.15 eV, and counting both spins.", "known_error": "It wasn't checked against measurements. A measured Sommerfeld coefficient is larger than the bare one, by the electrons' coupling to vibrations and spins.", "at_the_fermi_level_per_ev_and_atom": 0.54}, "run_times": ["r²SCAN ground state and Kubo–Greenwood sums in our DFT code (100 atoms): 292 s on 16 vCPUs (AMD EPYC)."]}